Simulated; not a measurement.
{"pair": "K–Rh", "atomic_numbers": [19, 45], "series": ["Short-range repulsion between K and another atom", "Short-range repulsion between Rh and another atom"], "about": "The energy of two neutral atoms as they're pushed together, over that of the separate atoms in the same method. It sets how an ion scatters and slows in plasma etching, sputtering and implantation. Each value is that of the lowest electronic state found with the nuclei at rest. A real collision can be too fast to stay in that state, and can eject electrons, and in a solid the neighbours change the last few eV.", "method": "All-electron calculations in PySCF, spin-unrestricted, with scalar relativity (spin-free X2C), Gaussian nuclei, density fitting and no spin–orbit coupling. The basis is Dyall's uncontracted all-electron triple-zeta one, to which we added even-tempered diffuse functions, and d and f functions in its gaps. It has no counterpoise correction. Of the functionals, r²SCAN is the main one, and only ωB97M-V has a term for dispersion.", "search": "At each distance r²SCAN searched the spins and the numbers of filled σ, π, δ and φ orbitals, in the like double-zeta basis, with real orbitals and the symmetry C2v. It moved one electron at a time, tried the neighbouring distances' configurations and orbitals, and tried opposite spins on the two atoms. The other methods ranked up to twelve of its configurations within 2 eV of its lowest, in that basis. Its own lowest few and each of theirs were then run in the triple-zeta basis, where each method gives its lowest. They all start from r²SCAN's orbitals, so they can miss a state that it puts higher or lacks, as where Hartree–Fock would part the two spins further, or slide into another of the same symmetry. No solution's stability was tested, so one may be a saddle point, and too high. For each free atom, up to eight within 2 eV were run in every method. A d-block atom was also run from every high-spin filling of its s and d orbitals, and of their hybrids. Under about 100 eV, Hartree–Fock then made a like search of its own for the pair, and gives the lower of its two results. MP2 and CCSD(T) weren't run on that search's states.", "correlated_methods": "CCSD(T) is unrestricted MP2 in the triple-zeta basis, plus the difference between CCSD(T) and MP2 in the double-zeta one, without its highest empty orbitals. For the pair it's the lowest over the configurations that are lowest in r²SCAN, ωB97M-V or MP2. A run with an amplitude over 0.6 has broken down, and isn't counted, for the pair or for an atom. CCSD(T) also needs the same Hartree–Fock determinant in both bases. So under 100 eV it isn't given where a jump in the difference between their MP2 correlation energies suggests otherwise, as at about 0.2% of points. MP2 and CCSD(T) correlate the outer 26 of the 64 electrons, and are given only at distances where a gap still lies between those and the rest. In MP2 tests of four heavy pairs that freeze shallow shells, that raised the repulsion by up to 4% at 20 to 110 eV, and by up to 16% at a few eV.", "formulas": "ZBL, Kr–C and Molière aren't calculations of this pair. They're the general screened Coulomb formulas that simulators of sputtering and implantation use, with the last two on Firsov's screening length, as in SDTrimSP's manual (Mutzke et al., report IPP 2019-02).", "numerical_checks": "A sample of 89 pairs was searched again, about twice as widely. Atoms with open d shells are the hardest to search, and there is one such atom in 39 of those pairs, and two in 14. Of the sample's 1845 distances, the second search was over 0.05 eV lower at 5 (at worst by 0.08 eV, for Mg–La at 2.2 Å, or 4% of its energy of 2.11 eV), and the first at 4 (at worst by 0.12 eV, for Br–Zr at 2 Å, or 7.1% of its energy of -1.67 eV). At 24 test geometries of 12 pairs, a much finer grid, exact integrals on the same density, and dropping fewer nearly dependent functions each moved r²SCAN's repulsion by at most 0.004 eV, and at most 0.7%.", "lab_check": "This sort of pair hasn't been checked against measurements, which we have only for pairs of noble gases. Pairs of noble gases missed our check against 26 curves of 14 pairs, which were fitted to the scattering of fast beams between 1954 and 1974, and mostly come from one review (Leonas, Sov. Phys. Usp. 15, 266 (1973)). At the middles of those curves, from 0.4 to 78 eV, r²SCAN's closest approach is off by a mean 5.4% (the mark was 5%, the signed mean is +3.7% and the worst 13%), CCSD(T)'s by 5.4% and the ZBL formula's by 9.7%. In its changes between pairs, of a mean 0.61 Å, r²SCAN is off by 21% (the mark was a third), with the right sign in 219 of the 222 over 0.1 Å.", "doubts": ["Some of these results are doubtful; see the notes after them."], "free_atoms_in_r²SCAN": {"K": {"spin": 1, "highest_filled_level_eV": -2.59}, "Rh": {"spin": 3, "highest_filled_level_eV": -4.94, "spin_in_other_methods": {"LDA": 1, "MP2": 1}}}, "energies_eV": [{"distance_Å": 0.25, "r²SCAN": 9006.3, "LDA": 8984.7, "PBE0": 9002.4, "ωB97M-V": 9007.4, "Hartree–Fock": 9019.4, "ZBL": 9058.7, "Kr–C": 8920.2, "Molière": 8909.9}, {"distance_Å": 0.3, "r²SCAN": 5998.0, "LDA": 5978.4, "PBE0": 5994.9, "ωB97M-V": 5999.2, "Hartree–Fock": 6013.0, "MP2": 6006.6, "CCSD(T)": 6007.9, "ZBL": 5883.8, "Kr–C": 5834.7, "Molière": 6029.7}, {"distance_Å": 0.35, "r²SCAN": 4104.5, "LDA": 4089.4, "PBE0": 4102.2, "ωB97M-V": 4105.3, "Hartree–Fock": 4114.9, "MP2": 4110.5, "CCSD(T)": 4111.3, "ZBL": 3988.2, "Kr–C": 3974.0, "Molière": 4270.7}, {"distance_Å": 0.4, "r²SCAN": 2853.2, "LDA": 2840.9, "PBE0": 2851.7, "ωB97M-V": 2853.6, "Hartree–Fock": 2861.5, "MP2": 2855.9, "CCSD(T)": 2856.8, "ZBL": 2795.1, "Kr–C": 2791.3, "Molière": 3123.7}, {"distance_Å": 0.45, "r²SCAN": 2051.0, "LDA": 2040.2, "PBE0": 2049.8, "ωB97M-V": 2051.3, "Hartree–Fock": 2058.9, "MP2": 2052.5, "CCSD(T)": 2053.8, "ZBL": 2012.1, "Kr–C": 2009.7, "Molière": 2338.4}, {"distance_Å": 0.5, "r²SCAN": 1513.5, "LDA": 1503.7, "PBE0": 1512.5, "ωB97M-V": 1513.9, "Hartree–Fock": 1521.3, "MP2": 1514.8, "CCSD(T)": 1516.2, "ZBL": 1480.7, "Kr–C": 1476.9, "Molière": 1780.9}, {"distance_Å": 0.6, "r²SCAN": 874.0, "LDA": 866.2, "PBE0": 873.5, "ωB97M-V": 874.7, "Hartree–Fock": 881.4, "MP2": 875.4, "CCSD(T)": 876.7, "ZBL": 844.4, "Kr–C": 838.1, "Molière": 1071.1}, {"distance_Å": 0.7, "r²SCAN": 521.3, "LDA": 515.2, "PBE0": 521.1, "ωB97M-V": 522.1, "Hartree–Fock": 528.4, "MP2": 522.2, "CCSD(T)": 523.4, "ZBL": 507.3, "Kr–C": 500.8, "Molière": 665.9}, {"distance_Å": 0.8, "r²SCAN": 304.7, "LDA": 299.7, "PBE0": 304.6, "ωB97M-V": 305.4, "Hartree–Fock": 311.2, "MP2": 304.7, "CCSD(T)": 306.1, "ZBL": 316.8, "Kr–C": 311.1, "Molière": 423.4}, {"distance_Å": 0.9, "r²SCAN": 181.1, "LDA": 177.0, "PBE0": 181.2, "ωB97M-V": 181.9, "Hartree–Fock": 187.6, "MP2": 180.4, "CCSD(T)": 182.2, "ZBL": 203.9, "Kr–C": 199.1, "Molière": 273.7}, {"distance_Å": 1.0, "r²SCAN": 110.8, "LDA": 107.2, "PBE0": 111.0, "ωB97M-V": 111.6, "Hartree–Fock": 117.3, "MP2": 109.7, "CCSD(T)": 111.8, "ZBL": 134.5, "Kr–C": 130.3, "Molière": 179.2}, {"distance_Å": 1.1, "r²SCAN": 69.27, "LDA": 66.08, "PBE0": 69.54, "ωB97M-V": 70.03, "Hartree–Fock": 75.77, "MP2": 68.21, "CCSD(T)": 70.22, "ZBL": 90.54, "Kr–C": 86.75, "Molière": 118.5}, {"distance_Å": 1.2, "r²SCAN": 43.59, "LDA": 40.68, "PBE0": 43.86, "ωB97M-V": 44.28, "Hartree–Fock": 49.91, "MP2": 42.59, "CCSD(T)": 44.49, "ZBL": 62.09, "Kr–C": 58.54, "Molière": 79.05}, {"distance_Å": 1.3, "r²SCAN": 27.13, "LDA": 24.43, "PBE0": 27.38, "ωB97M-V": 27.72, "Hartree–Fock": 33.17, "MP2": 26.13, "CCSD(T)": 27.93, "ZBL": 43.3, "Kr–C": 39.93, "Molière": 53.09}, {"distance_Å": 1.4, "r²SCAN": 16.43, "LDA": 13.92, "PBE0": 16.67, "ωB97M-V": 16.91, "Hartree–Fock": 22.15, "MP2": 15.4, "CCSD(T)": 17.12, "ZBL": 30.65, "Kr–C": 27.46, "Molière": 35.87}, {"distance_Å": 1.5, "r²SCAN": 9.535, "LDA": 7.197, "PBE0": 9.767, "ωB97M-V": 9.898, "Hartree–Fock": 14.93, "MP2": 8.474, "CCSD(T)": 10.11, "ZBL": 22.0, "Kr–C": 19.02, "Molière": 24.36}, {"distance_Å": 1.6, "r²SCAN": 5.189, "LDA": 3.007, "PBE0": 5.423, "ωB97M-V": 5.454, "Hartree–Fock": 10.3, "MP2": 4.108, "CCSD(T)": 5.666, "ZBL": 16.0, "Kr–C": 13.24, "Molière": 16.62}, {"distance_Å": 1.8, "r²SCAN": 1.02, "LDA": -0.91, "PBE0": 1.258, "ωB97M-V": 1.117, "Hartree–Fock": 5.525, "MP2": -0.109, "CCSD(T)": 1.318, "ZBL": 8.751, "Kr–C": 6.51, "Molière": 7.82}, {"distance_Å": 2.0, "r²SCAN": -0.181, "LDA": -1.924, "PBE0": 0.05, "ωB97M-V": -0.219, "Hartree–Fock": 3.134, "MP2": -1.363, "CCSD(T)": -0.045, "ZBL": 4.979, "Kr–C": 3.245, "Molière": 3.726}, {"distance_Å": 2.2, "r²SCAN": -0.682, "LDA": -1.964, "PBE0": -0.456, "ωB97M-V": -0.607, "Hartree–Fock": 1.797, "MP2": -0.492, "CCSD(T)": -0.261, "ZBL": 2.924, "Kr–C": 1.635, "Molière": 1.793}], "closest_approach": {"about": "The turning point of a head-on collision with that energy in the centre-of-mass frame, by interpolating each method's energies.", "values": [{"energy_eV": 1, "distance_Å": {"r²SCAN": 1.802, "LDA": 1.674, "PBE0": 1.828, "ωB97M-V": 1.811, "MP2": 1.72, "CCSD(T)": 1.828, "ZBL": 2.633, "Kr–C": 2.345, "Molière": 2.361}, "formulas'_errors_in_%_of_r²SCAN's_distance": {"ZBL": 46.1, "Kr–C": 30.1, "Molière": 31.0}, "of_the_methods_but_Hartree–Fock": {"spread_in_%_of_r²SCAN's_distance": 8.6, "against_ZBL": "all stop the atoms closer together"}}, {"energy_eV": 3, "distance_Å": {"r²SCAN": 1.677, "LDA": 1.6, "PBE0": 1.687, "ωB97M-V": 1.685, "Hartree–Fock": 2.016, "MP2": 1.635, "CCSD(T)": 1.695, "ZBL": 2.19, "Kr–C": 2.023, "Molière": 2.059}, "formulas'_errors_in_%_of_r²SCAN's_distance": {"ZBL": 30.6, "Kr–C": 20.7, "Molière": 22.8}, "of_the_methods_but_Hartree–Fock": {"spread_in_%_of_r²SCAN's_distance": 5.7, "against_ZBL": "all stop the atoms closer together"}}, {"energy_eV": 10, "distance_Å": {"r²SCAN": 1.492, "LDA": 1.453, "PBE0": 1.496, "ωB97M-V": 1.498, "Hartree–Fock": 1.609, "MP2": 1.474, "CCSD(T)": 1.502, "ZBL": 1.755, "Kr–C": 1.679, "Molière": 1.734}, "formulas'_errors_in_%_of_r²SCAN's_distance": {"ZBL": 17.6, "Kr–C": 12.5, "Molière": 16.3}, "of_the_methods_but_Hartree–Fock": {"spread_in_%_of_r²SCAN's_distance": 3.3, "against_ZBL": "all stop the atoms closer together"}}, {"energy_eV": 30, "distance_Å": {"r²SCAN": 1.279, "LDA": 1.261, "PBE0": 1.281, "ωB97M-V": 1.283, "Hartree–Fock": 1.325, "MP2": 1.272, "CCSD(T)": 1.285, "ZBL": 1.406, "Kr–C": 1.376, "Molière": 1.446}, "formulas'_errors_in_%_of_r²SCAN's_distance": {"ZBL": 9.9, "Kr–C": 7.6, "Molière": 13.0}, "of_the_methods_but_Hartree–Fock": {"spread_in_%_of_r²SCAN's_distance": 1.9, "against_ZBL": "all stop the atoms closer together"}}, {"energy_eV": 100, "distance_Å": {"r²SCAN": 1.022, "LDA": 1.014, "PBE0": 1.022, "ωB97M-V": 1.023, "Hartree–Fock": 1.036, "MP2": 1.019, "CCSD(T)": 1.024, "ZBL": 1.074, "Kr–C": 1.065, "Molière": 1.142}, "formulas'_errors_in_%_of_r²SCAN's_distance": {"ZBL": 5.2, "Kr–C": 4.2, "Molière": 11.8}, "of_the_methods_but_Hartree–Fock": {"spread_in_%_of_r²SCAN's_distance": 0.9, "against_ZBL": "all stop the atoms closer together"}}, {"energy_eV": 300, "distance_Å": {"r²SCAN": 0.803, "LDA": 0.8, "PBE0": 0.803, "ωB97M-V": 0.803, "Hartree–Fock": 0.807, "MP2": 0.803, "CCSD(T)": 0.804, "ZBL": 0.812, "Kr–C": 0.808, "Molière": 0.879}, "formulas'_errors_in_%_of_r²SCAN's_distance": {"ZBL": 1.1, "Kr–C": 0.6, "Molière": 9.4}, "of_the_methods_but_Hartree–Fock": {"spread_in_%_of_r²SCAN's_distance": 0.5, "against_ZBL": "all stop the atoms closer together"}}, {"energy_eV": 1000, "distance_Å": {"r²SCAN": 0.575, "LDA": 0.573, "PBE0": 0.575, "ωB97M-V": 0.575, "Hartree–Fock": 0.576, "MP2": 0.575, "CCSD(T)": 0.575, "ZBL": 0.569, "Kr–C": 0.568, "Molière": 0.614}, "formulas'_errors_in_%_of_r²SCAN's_distance": {"ZBL": -1.0, "Kr–C": -1.2, "Molière": 6.9}, "of_the_methods_but_Hartree–Fock": {"spread_in_%_of_r²SCAN's_distance": 0.4, "against_ZBL": "all stop the atoms farther apart"}}, {"energy_eV": 3000, "distance_Å": {"r²SCAN": 0.3928, "LDA": 0.3922, "PBE0": 0.3927, "ωB97M-V": 0.3928, "Hartree–Fock": 0.3932, "MP2": 0.393, "CCSD(T)": 0.393, "ZBL": 0.3897, "Kr–C": 0.3895, "Molière": 0.4068}, "formulas'_errors_in_%_of_r²SCAN's_distance": {"ZBL": -0.8, "Kr–C": -0.8, "Molière": 3.6}, "of_the_methods_but_Hartree–Fock": {"spread_in_%_of_r²SCAN's_distance": 0.2, "against_ZBL": "all stop the atoms farther apart"}}]}, "momentum_transfer_cross_section": {"about": "The classical scattering integral of 1 − cos θ over the impact area, at that energy in the centre-of-mass frame, by our own quadrature. A calculated curve counts only where it's positive, so the pair's attraction is left out. The nuclear stopping is the energy that the moving atom loses to one at rest, integrated over the impact area, and so is that area times half its loss in a head-on collision. It's for the elements' mean masses, and leaves out electronic stopping.", "values": [{"energy_eV": 100, "area_Å²": {"r²SCAN": 3.8, "LDA": 3.75, "PBE0": 3.81, "ωB97M-V": 3.82, "MP2": 3.79, "CCSD(T)": 3.82, "ZBL": 4.28, "Kr–C": 4.18, "Molière": 4.74}, "formulas'_errors_in_%_of_r²SCAN's_area": {"ZBL": 12.4, "Kr–C": 10.0, "Molière": 24.7}, "nuclear_stopping": {"K on Rh": {"energy_in_the_laboratory_eV": 138, "eV_Å²": {"r²SCAN": 209.0, "ZBL": 235.0}}, "Rh on K": {"energy_in_the_laboratory_eV": 363, "eV_Å²": {"r²SCAN": 551.0, "ZBL": 620.0}}}}, {"energy_eV": 300, "area_Å²": {"r²SCAN": 2.39, "LDA": 2.38, "PBE0": 2.39, "ωB97M-V": 2.4, "MP2": 2.39, "CCSD(T)": 2.4, "ZBL": 2.52, "Kr–C": 2.49, "Molière": 2.92}, "formulas'_errors_in_%_of_r²SCAN's_area": {"ZBL": 5.1, "Kr–C": 4.0, "Molière": 22.0}, "nuclear_stopping": {"K on Rh": {"energy_in_the_laboratory_eV": 414, "eV_Å²": {"r²SCAN": 395.0, "ZBL": 416.0}}, "Rh on K": {"energy_in_the_laboratory_eV": 1090, "eV_Å²": {"r²SCAN": 1040.0, "ZBL": 1090.0}}}}, {"energy_eV": 1000, "area_Å²": {"r²SCAN": 1.31, "LDA": 1.31, "PBE0": 1.31, "ωB97M-V": 1.31, "MP2": 1.32, "CCSD(T)": 1.32, "ZBL": 1.29, "Kr–C": 1.28, "Molière": 1.52}, "formulas'_errors_in_%_of_r²SCAN's_area": {"ZBL": -1.9, "Kr–C": -2.4, "Molière": 15.6}, "nuclear_stopping": {"K on Rh": {"energy_in_the_laboratory_eV": 1380, "eV_Å²": {"r²SCAN": 723.0, "ZBL": 709.0}}, "Rh on K": {"energy_in_the_laboratory_eV": 3632, "eV_Å²": {"r²SCAN": 1900.0, "ZBL": 1870.0}}}}, {"energy_eV": 3000, "area_Å²": {"r²SCAN": 0.647, "LDA": 0.645, "PBE0": 0.647, "ωB97M-V": 0.647, "MP2": 0.648, "CCSD(T)": 0.648, "ZBL": 0.634, "Kr–C": 0.633, "Molière": 0.719}, "formulas'_errors_in_%_of_r²SCAN's_area": {"ZBL": -2.0, "Kr–C": -2.1, "Molière": 11.2}, "nuclear_stopping": {"K on Rh": {"energy_in_the_laboratory_eV": 4140, "eV_Å²": {"r²SCAN": 1070.0, "ZBL": 1050.0}}, "Rh on K": {"energy_in_the_laboratory_eV": 10896, "eV_Å²": {"r²SCAN": 2810.0, "ZBL": 2760.0}}}}]}, "electronic_states": {"about": "In r²SCAN. The screening is the energy as a share of the bare nuclei's repulsion. The spin is the excess of electrons with one spin over those with the other, or 2S. Where S² is well over S(S + 1), the determinant mixes several spin states, and its spin needn't be the true ground state's. Other methods' spins are given where their lowest configuration's differs. A dipole is positive if the second atom's end is. The next configuration's energy is over the lowest's, and is given only where one that was run lies within 1 eV. It has to differ in its numbers of σ, π, δ or φ electrons, or of doubly filled orbitals.", "values": [{"distance_Å": 0.25, "screening": 0.183, "electrons": "25 σ, 27 π, 12 δ", "spin": 2, "S²": 2.01, "highest_filled_level_eV": -5.62, "dipole_D": 0.88, "next_configuration_eV": 0.04, "starts_tried": 20}, {"distance_Å": 0.3, "screening": 0.146, "electrons": "25 σ, 27 π, 12 δ", "spin": 2, "S²": 2.01, "highest_filled_level_eV": -5.56, "dipole_D": -0.05, "next_configuration_eV": 1.0, "starts_tried": 19}, {"distance_Å": 0.35, "screening": 0.117, "electrons": "27 σ, 27 π, 10 δ", "spin": 4, "S²": 6.01, "highest_filled_level_eV": -5.76, "dipole_D": -1.88, "next_configuration_eV": 0.86, "starts_tried": 23}, {"distance_Å": 0.4, "screening": 0.0927, "electrons": "27 σ, 28 π, 9 δ", "spin": 2, "S²": 2.01, "highest_filled_level_eV": -4.8, "dipole_D": -1.9, "spin_in_other_methods": {"PBE0": 0, "ωB97M-V": 0, "Hartree–Fock": 0, "MP2": 0, "CCSD(T)": 0}, "next_configuration_eV": 0.38, "starts_tried": 11}, {"distance_Å": 0.45, "screening": 0.075, "electrons": "28 σ, 28 π, 8 δ", "spin": 0, "S²": 0.0, "highest_filled_level_eV": -4.26, "dipole_D": -4.07, "starts_tried": 10}, {"distance_Å": 0.5, "screening": 0.0615, "electrons": "28 σ, 28 π, 8 δ", "spin": 0, "S²": 0.0, "highest_filled_level_eV": -3.53, "dipole_D": -4.03, "starts_tried": 8}, {"distance_Å": 0.6, "screening": 0.0426, "electrons": "28 σ, 28 π, 8 δ", "spin": 0, "S²": 0.0, "highest_filled_level_eV": -3.54, "dipole_D": -1.81, "starts_tried": 8}, {"distance_Å": 0.7, "screening": 0.0296, "electrons": "28 σ, 28 π, 8 δ", "spin": 0, "S²": 0.0, "highest_filled_level_eV": -3.53, "dipole_D": -2.32, "starts_tried": 8}, {"distance_Å": 0.8, "screening": 0.0198, "electrons": "28 σ, 28 π, 8 δ", "spin": 0, "S²": 0.0, "highest_filled_level_eV": -4.65, "dipole_D": -1.25, "starts_tried": 6}, {"distance_Å": 0.9, "screening": 0.0132, "electrons": "28 σ, 28 π, 8 δ", "spin": 0, "S²": 0.0, "highest_filled_level_eV": -5.41, "dipole_D": 0.38, "starts_tried": 6}, {"distance_Å": 1.0, "screening": 0.009, "electrons": "28 σ, 28 π, 8 δ", "spin": 0, "S²": 0.0, "highest_filled_level_eV": -5.93, "dipole_D": 1.37, "starts_tried": 5}, {"distance_Å": 1.1, "screening": 0.00619, "electrons": "28 σ, 28 π, 8 δ", "spin": 0, "S²": 0.0, "highest_filled_level_eV": -6.21, "dipole_D": 1.7, "starts_tried": 5}, {"distance_Å": 1.2, "screening": 0.00425, "electrons": "28 σ, 28 π, 8 δ", "spin": 0, "S²": 0.0, "highest_filled_level_eV": -5.9, "dipole_D": 1.51, "starts_tried": 6}, {"distance_Å": 1.3, "screening": 0.00286, "electrons": "28 σ, 28 π, 8 δ", "spin": 0, "S²": 0.0, "highest_filled_level_eV": -5.61, "dipole_D": 1.02, "starts_tried": 5}, {"distance_Å": 1.4, "screening": 0.00187, "electrons": "28 σ, 28 π, 8 δ", "spin": 0, "S²": 0.0, "highest_filled_level_eV": -5.28, "dipole_D": 0.37, "starts_tried": 12}, {"distance_Å": 1.5, "screening": 0.00116, "electrons": "28 σ, 28 π, 8 δ", "spin": 0, "S²": 0.0, "highest_filled_level_eV": -4.55, "dipole_D": -0.35, "starts_tried": 12}, {"distance_Å": 1.6, "screening": 0.000674, "electrons": "28 σ, 28 π, 8 δ", "spin": 0, "S²": 0.0, "highest_filled_level_eV": -3.99, "dipole_D": -1.08, "starts_tried": 14}, {"distance_Å": 1.8, "screening": 0.000149, "electrons": "28 σ, 28 π, 8 δ", "spin": 0, "S²": 0.0, "highest_filled_level_eV": -3.18, "dipole_D": -2.46, "spin_in_other_methods": {"Hartree–Fock": 2}, "next_configuration_eV": 1.0, "starts_tried": 14}, {"distance_Å": 2.0, "screening": -2.94e-05, "electrons": "28 σ, 28 π, 8 δ", "spin": 0, "S²": 0.06, "highest_filled_level_eV": -2.65, "dipole_D": -3.74, "spin_in_other_methods": {"Hartree–Fock": 2}, "next_configuration_eV": 0.21, "starts_tried": 16}, {"distance_Å": 2.2, "screening": -0.000122, "electrons": "29 σ, 28 π, 7 δ", "spin": 2, "S²": 2.01, "highest_filled_level_eV": -3.41, "dipole_D": -6.17, "spin_in_other_methods": {"LDA": 0}, "next_configuration_eV": 0.22, "starts_tried": 17}]}, "convergence_with_the_basis": [{"distance_Å": 0.4, "r²SCAN_eV": {"double_zeta": 2876.3, "triple_zeta": 2853.2, "quadruple_zeta": 2850.5}, "triple_over_quadruple_in_%": 0.1}, {"distance_Å": 0.8, "r²SCAN_eV": {"double_zeta": 311.1, "triple_zeta": 304.7, "quadruple_zeta": 304.1}, "triple_over_quadruple_in_%": 0.2}, {"distance_Å": 1.3, "r²SCAN_eV": {"double_zeta": 28.54, "triple_zeta": 27.13, "quadruple_zeta": 27.01}, "triple_over_quadruple_in_%": 0.4}, {"distance_Å": 1.6, "r²SCAN_eV": {"double_zeta": 5.637, "triple_zeta": 5.189, "quadruple_zeta": 5.14}, "triple_over_quadruple_in_%": 1.0}], "against_VASP": {"about": "How close VASP's PAW files can come. These are other runs than those above: r²SCAN without spin and with Fermi smearing of 0.3 eV, for the pair and its atoms, so that both codes treat spin and occupations alike. The values are free energies. VASP had its PBE-made files, a cubic box of 11 Å and the stated cutoff. Its error is against PySCF with all electrons, and includes those of its frozen cores, its overlapping spheres, its cutoff and its box, and that of PySCF's basis. The box's reached 3.5% in tests with Cs, at 3 eV. VASP's error is given as a percentage only where the all-electron repulsion is over 3 eV. A null is a run that didn't converge or finish, as VASP's may not where its spheres overlap far.", "values": [{"distance_Å": 0.9, "all_electrons_eV": 181.0, "VASP_eV": {"K_pv and Rh at 400 eV": 110.3, "K_sv and Rh_pv at 400 eV": 208.6, "K_sv_GW and Rh_sv_GW at 900 eV": 231.0}, "error_in_%": {"K_pv and Rh at 400 eV": -39.1, "K_sv and Rh_pv at 400 eV": 15.3, "K_sv_GW and Rh_sv_GW at 900 eV": 27.6}}, {"distance_Å": 1.0, "all_electrons_eV": 110.7, "VASP_eV": {"K_pv and Rh at 400 eV": 70.12, "K_sv and Rh_pv at 400 eV": 134.8, "K_sv_GW and Rh_sv_GW at 900 eV": 144.9}, "error_in_%": {"K_pv and Rh at 400 eV": -36.6, "K_sv and Rh_pv at 400 eV": 21.8, "K_sv_GW and Rh_sv_GW at 900 eV": 30.9}}, {"distance_Å": 1.1, "all_electrons_eV": 69.15, "VASP_eV": {"K_pv and Rh at 400 eV": 45.4, "K_sv and Rh_pv at 400 eV": 90.42, "K_sv_GW and Rh_sv_GW at 900 eV": 88.43}, "error_in_%": {"K_pv and Rh at 400 eV": -34.4, "K_sv and Rh_pv at 400 eV": 30.8, "K_sv_GW and Rh_sv_GW at 900 eV": 27.9}}, {"distance_Å": 1.2, "all_electrons_eV": 43.47, "VASP_eV": {"K_pv and Rh at 400 eV": 29.91, "K_sv and Rh_pv at 400 eV": 59.75, "K_sv_GW and Rh_sv_GW at 900 eV": 52.7}, "error_in_%": {"K_pv and Rh at 400 eV": -31.2, "K_sv and Rh_pv at 400 eV": 37.4, "K_sv_GW and Rh_sv_GW at 900 eV": 21.2}}, {"distance_Å": 1.3, "all_electrons_eV": 27.01, "VASP_eV": {"K_pv and Rh at 400 eV": 19.89, "K_sv and Rh_pv at 400 eV": 37.4, "K_sv_GW and Rh_sv_GW at 900 eV": 30.94}, "error_in_%": {"K_pv and Rh at 400 eV": -26.3, "K_sv and Rh_pv at 400 eV": 38.5, "K_sv_GW and Rh_sv_GW at 900 eV": 14.5}}, {"distance_Å": 1.4, "all_electrons_eV": 16.31, "VASP_eV": {"K_pv and Rh at 400 eV": 13.22, "K_sv and Rh_pv at 400 eV": 22.23, "K_sv_GW and Rh_sv_GW at 900 eV": 17.85}, "error_in_%": {"K_pv and Rh at 400 eV": -19.0, "K_sv and Rh_pv at 400 eV": 36.3, "K_sv_GW and Rh_sv_GW at 900 eV": 9.4}}, {"distance_Å": 1.5, "all_electrons_eV": 9.405, "VASP_eV": {"K_pv and Rh at 400 eV": 8.594, "K_sv and Rh_pv at 400 eV": 12.6, "K_sv_GW and Rh_sv_GW at 900 eV": 9.943}, "error_in_%": {"K_pv and Rh at 400 eV": -8.6, "K_sv and Rh_pv at 400 eV": 34.0, "K_sv_GW and Rh_sv_GW at 900 eV": 5.7}}, {"distance_Å": 1.6, "all_electrons_eV": 5.042, "VASP_eV": {"K_pv and Rh at 400 eV": 5.354, "K_sv and Rh_pv at 400 eV": 6.762, "K_sv_GW and Rh_sv_GW at 900 eV": 5.199}, "error_in_%": {"K_pv and Rh at 400 eV": 6.2, "K_sv and Rh_pv at 400 eV": 34.1, "K_sv_GW and Rh_sv_GW at 900 eV": 3.1}}, {"distance_Å": 1.8, "all_electrons_eV": 0.783, "VASP_eV": {"K_pv and Rh at 400 eV": 1.586, "K_sv and Rh_pv at 400 eV": 1.345, "K_sv_GW and Rh_sv_GW at 900 eV": 0.803}}, {"distance_Å": 2.0, "all_electrons_eV": -0.617, "VASP_eV": {"K_pv and Rh at 400 eV": -0.058, "K_sv and Rh_pv at 400 eV": -0.389, "K_sv_GW and Rh_sv_GW at 900 eV": -0.589}}, {"distance_Å": 2.2, "all_electrons_eV": -1.05, "VASP_eV": {"K_pv and Rh at 400 eV": -0.739, "K_sv and Rh_pv at 400 eV": -0.941, "K_sv_GW and Rh_sv_GW at 900 eV": -1.02}}]}, "notes_on_the_results": {"doubts": ["At 0.3, 2.2 Å a coupled-cluster amplitude is over 0.25, so one determinant describes the pair poorly, and MP2 and CCSD(T) are less sure there.", "At 1.4, 1.5, 1.6 Å MP2 is over 1.5 eV and over 10% from CCSD(T), so its second order isn't enough there."]}, "run_times": ["a free atom's levels in PySCF, in r²SCAN and then Hartree–Fock, to choose its frozen core, 2 runs (1 atoms): 3 to 23 s each on 16 vCPUs (AMD EPYC).", "all-electron runs of a free atom in PySCF: a search of its configurations in r²SCAN, and then LDA, PBE0, ωB97M-V, Hartree–Fock, MP2 and CCSD(T), 2 runs (1 atoms): 12 to 159 s each on 16 vCPUs (AMD EPYC, Intel Xeon).", "all-electron runs of the pair at each distance in PySCF: a search of its configurations in r²SCAN, and then LDA, PBE0, ωB97M-V, Hartree–Fock, MP2 and CCSD(T) (2 atoms): 2,593 s on 32 vCPUs (AMD EPYC).", "a search of the pair's configurations, in all-electron Hartree–Fock in PySCF (2 atoms): 985 s on 16 vCPUs (AMD EPYC).", "all-electron runs of a free atom in PySCF, from each high-spin filling of its s and d orbitals: r²SCAN, LDA, PBE0, ωB97M-V, Hartree–Fock, MP2 and CCSD(T) (1 atoms): 159 s on 16 vCPUs (AMD EPYC).", "all-electron r²SCAN single points without spin in PySCF, of the pair and its atoms (2 atoms): 135 s on 16 vCPUs (AMD EPYC)."]}